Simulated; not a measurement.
{"reaction": "[Pb(C₄H₄O₆)(H₂O)₂] ⇌ [Pb(C₄H₃O₆)(H₂O)₂]⁻ + H⁺", "what": "Loss of a proton from Pb(II) with 1 × L-tartrate, at a net charge of 0", "ligand": {"name": "L-tartrate", "as_a_neutral_molecule": "C₄H₆O₆", "SMILES_without_its_movable_protons,_and_with_its_donors_numbered": "[O-:2]C(=[O:3])[C@H]([O-:1])[C@@H]([O-:6])C([O-:4])=[O:5]"}, "about": "An equilibrium in water at 25 °C and infinite dilution, of the sort that decides what wet etches, cleans and polishes dissolve and keep in solution. A complex here has one central atom, and is given in its lowest form found, with whatever number of bound waters that has. Ions and ligands are crossed to fill series, so many of these species would really precipitate, polymerise or react further, or form too slowly to be seen, and none of that is considered.", "series": ["Loss of a proton from M(II) with 1 × L-tartrate, at a net charge of 0", "Loss of a proton from Pb(II) with 1 × L, at a net charge of 0", "Loss of a proton from Pb(II) with n × L-tartrate, at a net charge of +2 − 2n", "Loss of a proton from Pb(II) with 1 × L-tartrate, at a net charge of q"], "method": {"solvent": "There are two models of the water, both inside a continuum. The fuller one gives each solute 12 explicit outer waters, beyond any that are bound to its centre. The other has no outer waters. The continuum has no hydrogen bonds, and hydrates small or highly charged ions too weakly, so without outer waters a reaction that neutralises charge is often too favourable by many powers of ten.", "structures": "The learned potential OrbMol-v2, with a cheap continuum and corrections from DFT, searched the number of bound waters, the donors, the protons' places, the shape and the conformation. The lowest forms were then relaxed in B3LYP-D4 by PySCF, in C-PCM water with SMD's radii, with def2-SVP on H to F, def2-TZVP on heavier atoms (less the main groups' f functions), and diffuse functions on N, chalcogens and halogens. They were ranked by their free energy in ωB97M-V, the main method, less 8 kJ/mol for each bound water, which is our estimate of its gain from outer waters. The lowest was given outer waters, as were any close second and any likely form with one or two more bound waters, which may last only among outer ones. The lowest of those was then taken, by that method and the potential's vibrations, or by DFT's own where those were in doubt. It's used in every method. The model with no outer waters uses the form from which that cluster was begun, which needn't be its own lowest. Except under its clusters, a species is described below as it is with no outer waters.", "outer_waters": "The learned potential searched about 250 arrangements of the outer waters on that form, and B3LYP-D4 relaxed the whole of the likeliest cluster in which the solute keeps its protons and ligands. Its vibrations are from one-sided differences of DFT's forces, less the potential's estimate of their anharmonic error. A solute X has the chemical potential of X(H₂O)₁₂, less that of (H₂O)₁₂ at a twelfth of the liquid's concentration. One minimum so stands for the liquid's many arrangements. Bound waters may come off as it relaxes, which leaves more than 12 outer ones, and those further ones are subtracted at water's own chemical potential. The solute's conformation isn't searched again among the waters, so it may keep an inner hydrogen bond that they would really open. A free ligand, or an ion with only water's ligands, usually has the mean of two or three independent searches. Any CCSD(T) value with outer waters is ωB97M-V's, plus what CCSD(T) changes in the reaction without them, in which each proton is for this counted as H₃O⁺ less H₂O. There is none if a species has another form among the waters.", "free_energies": "All methods share the terms for nuclear motion: a rigid rotor with B3LYP-D4's unscaled harmonic vibrations, from differences of its forces, with Grimme's free-rotor entropy for modes under about 100 cm⁻¹. Small imaginary wavenumbers, which waters' nearly free turns often give, count as real. The terms include the spin's multiplicity and the symmetry number, which for a complex and its clusters is that of its donors on the nearest ideal polyhedron, halved if it's chiral and its ligand isn't. A linear complex has the whole molecule's, if that is larger. Other forms, conformers and orbital degeneracy aren't counted. Solutes are at 1 mol/L, and water is the pure liquid.", "energies": "Final energies are single points by PySCF, in the def2-TZVPD basis with density fitting, in SMD's continuum of water at 25 °C, with SMD18's radii for Br and I and at least 2 Å for each metal. Elements past Kr have def2's scalar-relativistic core potentials, and there is no other relativity, no spin–orbit coupling and no counterpoise correction. The second continuum is C-PCM, with 1.2 times the van der Waals radii (1.32 Å for H, and at least 2.4 Å for metals) and no surface tensions. The values in a vacuum are on the same structures. There most ions with two or more negative charges don't bind their last electrons, which only the basis holds in. CCSD(T) is a composite estimate of its basis limit in a vacuum, with ωB97M-V's solvation energy added: Hartree–Fock in quadruple zeta, MP2's correlation extrapolated from triple and quadruple zeta (both by PySCF), and Psi4's DLPNO-CCSD(T) less its local MP2 in triple zeta, with its normal cut-offs, but for a tight one on pairs and looser ones on triples. The bases are jun-cc-pV(n+d)Z for H, B to F and Al to Cl, cc-pwCVnZ for the d block, and aug-cc-pwCVnZ less its highest diffuse shell for the heavier p block, with core potentials from Cu on. The d block's outer cores and the heavier p block's d shells are correlated, and other cores are frozen. On 14 small reactions of ours, the local approximation was 0.014 eV (0.6% of their mean size) from canonical CCSD(T) on average, and at most 0.04 eV (3%), and bound every complex a little too weakly.", "water": "With outer waters, a water molecule's chemical potential is the step from (H₂O)₁₂ to (H₂O)₁₃, by the means of about 16 searches of each. Without them, it's that of one molecule in the continuum, at 55.34 mol/L.", "protons": "With outer waters, the proton's chemical potential is calculated, as the step from (H₂O)₁₂ to H⁺(H₂O)₁₂. Without them it isn't calculated: its hydration free energy is −1112.5 kJ/mol, which Tissandier and colleagues derived from measurements (as given by Kelly, Cramer and Truhlar, J. Phys. Chem. B 111, 408).", "properties": "Charges, spins and Wiberg's bond orders are of ωB97M-V's orbitals in SMD, in intrinsic atomic orbitals that are built on the free atoms' Hartree–Fock orbitals. The frontier levels are that calculation's too, where the lowest empty one is often a diffuse state, and the dipole is about the centre of mass.", "tests": "Of 464 species that were searched again with twice the starts, 13 came out over 14 kJ/mol lower with outer waters, which is 2.5 powers of ten in a constant, and 13 as much higher. The largest fall was 25 kJ/mol. Of 925 searches of outer waters on ions that had several, 1 ended over 25 kJ/mol above their middle one, or the lower of two. Such a stray is left out, but wouldn't be noticed in a complex with a ligand, which nearly always has only one. In 189 reactions with no outer waters, ωB97M-V/def2-QZVPPD was 2.9 kJ/mol from the main method on average (4.2% of their free energies' mean size). In 189 reactions with no outer waters, ωB97M-V by Psi4 was 0.9 kJ/mol from the main method on average (1.3% of their free energies' mean size).", "runs": "The runs below include those on rival forms, whose warnings needn't apply to the forms that are used."}, "results": [{"model": "with 12 outer waters", "equation": "[Pb(C₄H₄O₆)(H₂O)₂] ⇌ [Pb(C₄H₃O₆)(H₂O)₂]⁻ + H⁺", "known_error": "Against 183 pKa values of complexes and oxoacids that were measured, or follow from measured constants, ωB97M-V's values with 12 outer waters were 1.6 powers of ten off on average (26% of their mean size), with a mean error of −0.3. The other methods' average misses were: PBE0-D3(BJ) 2.2, r²SCAN-D4 2.6, CCSD(T) 2.1 (on 81). Between like-charged cases that differ only in the ion or the ligand, the 1548 changes were off by 55% of their measured mean size, and 90% of the 1221 of a power of ten or more had the right sign. Within one oxidation state, the 563 changes were off by 80% of their measured mean size, and 85% of the 362 of a power of ten or more had the right sign. The check of ωB97M-V, whose marks were 2 powers of ten, 50% and 85%, was missed. For the 50 with this case's charges, the mean error was −1.0, with a standard deviation of 2.2. For the 4 with this ion, the mean error was −1.1. For the 9 with this ligand, the mean error was −1.7, with a standard deviation of 3.1.", "scatter": "Independent searches of one solute's outer waters scatter by about 6 kJ/mol, which here is a standard deviation of about 1.4 in the value.", "pKa": {"ωB97M-V": 4.7, "PBE0-D3(BJ)": 5.6, "r²SCAN-D4": 3.9}, "agreement": "The 3 methods agree in sign, and span 1.7, or 36% of ωB97M-V's value. They share the structures and the model of the water, whose errors aren't in that spread."}, {"model": "with no outer waters", "equation": "[Pb(C₄H₄O₆)(H₂O)] ⇌ [Pb(C₄H₃O₆)(H₂O)]⁻ + H⁺", "known_error": "Against 184 pKa values of complexes and oxoacids that were measured, or follow from measured constants, ωB97M-V's values with no outer waters were 3.7 powers of ten off on average (61% of their mean size), with a mean error of −1.6. The other methods' average misses were: PBE0-D3(BJ) 3.7, r²SCAN-D4 3.6, LC-ωPBE-D3(BJ) 3.8, CCSD(T) 4.3 (on 98). Between like-charged cases that differ only in the ion or the ligand, the 1583 changes were off by 91% of their measured mean size, and 87% of the 1256 of a power of ten or more had the right sign. Within one oxidation state, the 564 changes were off by 118% of their measured mean size, and 85% of the 363 of a power of ten or more had the right sign. The check of ωB97M-V, whose marks were 2 powers of ten, 50% and 85%, was missed. For the 51 with this case's charges, the mean error was −1.4, with a standard deviation of 3.9. For the 4 with this ion, the mean error was −1.7. For the 9 with this ligand, the mean error was −3.4, with a standard deviation of 1.5.", "pKa": {"ωB97M-V": 7.3, "PBE0-D3(BJ)": 9.4, "r²SCAN-D4": 7.7, "LC-ωPBE-D3(BJ)": 10.0, "CCSD(T)": 8.8}, "agreement": "The 5 methods agree in sign, and span 2.7, or 37% of ωB97M-V's value. They share the structures and the model of the water, whose errors aren't in that spread.", "in_another_continuum": {"ωB97M-V in C-PCM": 6.9}}], "free_energy's_parts_kJ_per_mol": {"ωB97M-V energy in a vacuum": 1337.8, "ωB97M-V SMD solvation": -140.9, "the protons' cited hydration": -1112.5, "B3LYP-D4 nuclear motion, with spin and symmetry": -42.8, "total with no outer waters": 41.5, "ωB97M-V change to the model with outer waters": -14.5, "total with 12 outer waters": 27.0}, "species": [{"species": "[Pb(C₄H₄O₆)(H₂O)]", "spin": "singlet", "coordination_number": 4, "shape": "distorted seesaw", "bonds_to_the_centre": [{"donor": "carboxyl O of C₄H₄O₆", "B3LYP-D4_lengths_Å": [2.377, 2.38], "ωB97M-V_bond_orders": [0.35, 0.34]}, {"donor": "alcohol OH of C₄H₄O₆", "B3LYP-D4_lengths_Å": [2.574], "ωB97M-V_bond_orders": [0.2]}, {"donor": "H₂O", "B3LYP-D4_lengths_Å": [2.582], "ωB97M-V_bond_orders": [0.22]}], "ωB97M-V_charges_e": {"Pb": 1.35, "C₄H₄O₆": -1.47, "H₂O": 0.12}, "the_ligands'_movable_protons_are_on": {"alcohol O, bound to the centre": 1, "alcohol O": 1}, "most_positive_proton": {"on": "O", "ωB97M-V_charge_e": 0.426, "B3LYP-D4_bond_length_Å": 0.972}, "ωB97M-V_levels_eV": {"highest filled": -9.95, "lowest empty": 0.684}, "ωB97M-V_dipole_D": 18.29, "ωB97M-V_SMD_solvation_energy_kJ_per_mol": -237.0, "CCSD_T1_diagnostic": 0.0164, "B3LYP-D4_zero_point_energy_kJ_per_mol": 300.2, "symmetry_number": 1, "searched": {"relaxations by the learned potential": 528, "constitutions ranked by DFT": 64, "forms that DFT began to relax": 16}, "other_forms": [{"form": "[Pb(C₄H₄O₆)(H₂O)₃]", "spin": "singlet", "shape": "square pyramidal", "donors": {"carboxyl O of C₄H₄O₆": 2, "H₂O": 3}, "the_ligands'_movable_protons_are_on": {"alcohol O": 2}, "free_energy_above_it_with_no_outer_waters_kJ_per_mol": {"ωB97M-V": 17.2, "PBE0-D3(BJ)": 15.5, "r²SCAN-D4": 9.7, "LC-ωPBE-D3(BJ)": 25.3}}, {"form": "[Pb(C₄H₄O₆)(H₂O)₂]", "spin": "singlet", "shape": "square pyramidal", "donors": {"carboxyl O of C₄H₄O₆": 2, "alcohol OH of C₄H₄O₆": 1, "H₂O": 2}, "the_ligands'_movable_protons_are_on": {"alcohol O, bound to the centre": 1, "alcohol O": 1}, "free_energy_above_it_with_no_outer_waters_kJ_per_mol": {"ωB97M-V": 11.8, "PBE0-D3(BJ)": 12.6, "r²SCAN-D4": 10.1, "LC-ωPBE-D3(BJ)": 15.2}}], "B3LYP-D4_harmonic_wavenumbers_cm⁻¹": "44 60 64 69 92 110 133 155 174 205 206 253 305 333 361 366 396 417 426 432 513 545 658 712 758 852 870 960 1037 1084 1128 1189 1210 1301 1328 1334 1353 1437 1443 1571 1618 1640 3016 3095 3619 3746 3746 3824", "B3LYP-D4_atoms_Å": "Pb 0.000 0.000 0.000; O 0.813 0.071 2.232; C 1.618 -0.808 2.705; O 1.964 -0.877 3.894; C 2.142 -1.871 1.725; O 2.188 -1.286 0.428; C 1.263 -3.154 1.734; O 1.552 -3.913 2.884; C -0.256 -2.894 1.630; O -0.679 -2.185 0.653; O -0.980 -3.423 2.490; H 3.152 -2.172 2.040; H 1.543 -3.721 0.825; O -2.161 0.499 1.324; H 2.447 -1.949 -0.234; H 0.686 -4.100 3.299; H -2.045 0.232 2.251; H -2.352 1.451 1.360", "forms_compared_with_outer_waters": {"about": "Each is from its own search, and as DFT left it. Their free energies are by ωB97M-V and the learned potential's vibrations, and are unsure by about 10 kJ/mol. ", "forms": [{"form": "[Pb(C₄H₄O₆)(H₂O)₂]", "spin": "singlet", "shape": "square pyramidal", "donors": {"carboxyl O of C₄H₄O₆": 2, "alcohol OH of C₄H₄O₆": 1, "H₂O": 2}, "the_ligands'_movable_protons_are_on": {"alcohol O, bound to the centre": 1, "alcohol O": 1}, "free_energy_kJ_per_mol": 0}, {"form": "[Pb(C₄H₄O₆)(H₂O)₃]", "spin": "singlet", "shape": "square pyramidal", "donors": {"carboxyl O of C₄H₄O₆": 2, "H₂O": 3}, "the_ligands'_movable_protons_are_on": {"alcohol O": 2}, "free_energy_kJ_per_mol": 7}, {"form": "[Pb(C₄H₄O₆)(H₂O)₄]", "spin": "singlet", "shape": "square pyramidal", "donors": {"carboxyl O of C₄H₄O₆": 1, "H₂O": 4}, "the_ligands'_movable_protons_are_on": {"alcohol O": 2}, "free_energy_kJ_per_mol": 20}]}, "its_clusters_with_outer_waters": [{"its_form_in_this_cluster": {"form": "[Pb(C₄H₄O₆)(H₂O)₂]", "spin": "singlet", "shape": "square pyramidal", "donors": {"carboxyl O of C₄H₄O₆": 2, "alcohol OH of C₄H₄O₆": 1, "H₂O": 2}, "the_ligands'_movable_protons_are_on": {"alcohol O, bound to the centre": 1, "alcohol O": 1}}, "hydrogen_bonds_given_to_the_outer_waters": 4, "hydrogen_bonds_taken_from_them": 9, "ωB97M-V_charge_on_them_e": -0.18, "B3LYP-D4_bonds_to_the_centre_Å": {"carboxyl O of C₄H₄O₆": [2.439, 2.49], "alcohol OH of C₄H₄O₆": [2.583], "H₂O": [2.539, 2.778]}, "ωB97M-V_chemical_potential_less_that_with_no_outer_waters_kJ_per_mol": -10.1}], "the_first_cluster's_B3LYP-D4_atoms_Å": "Pb 0.000 0.000 0.000; O 0.523 0.656 2.345; C 0.971 -0.215 3.154; O 0.871 -0.132 4.400; C 1.629 -1.469 2.554; O 1.947 -1.198 1.202; C 0.721 -2.727 2.652; O 0.845 -3.344 3.913; C -0.759 -2.471 2.325; O -1.048 -1.777 1.300; O -1.600 -3.003 3.079; H 2.543 -1.687 3.128; H 1.082 -3.417 1.867; O -2.249 1.033 0.565; H 2.118 -2.021 0.644; H -0.066 -3.548 4.202; H -2.624 0.793 1.463; H -2.130 2.018 0.599; O -3.352 0.486 2.920; H -3.655 -0.451 2.890; H -2.730 0.560 3.681; O -4.154 -2.162 2.653; H -4.358 -2.282 1.713; H -3.244 -2.538 2.761; O 2.247 -3.038 -0.631; H 2.880 -2.508 -1.173; H 1.369 -2.873 -1.041; O -1.587 0.973 5.011; H -1.856 0.727 5.908; H -0.690 0.580 4.882; O -0.224 -2.198 -1.683; H -0.228 -1.946 -2.619; H -1.161 -2.443 -1.463; O -3.863 -0.140 -1.313; H -3.302 0.369 -0.677; H -3.610 0.187 -2.189; O 2.255 -1.946 5.980; H 1.940 -2.682 5.424; H 1.832 -1.187 5.520; O -1.871 3.693 0.980; H -1.382 3.526 1.829; H -1.231 4.133 0.401; O -2.743 -2.608 -0.702; H -3.195 -1.774 -0.976; H -2.310 -2.369 0.146; O 3.803 0.529 0.117; H 3.343 1.351 -0.111; H 3.146 0.003 0.627; O -0.530 3.005 3.247; H -1.096 2.675 3.969; H -0.096 2.177 2.925; O 4.013 -1.343 -1.916; H 3.663 -0.983 -2.745; H 3.959 -0.598 -1.269"}, {"species": "[Pb(C₄H₃O₆)(H₂O)]⁻", "spin": "singlet", "coordination_number": 4, "shape": "distorted seesaw", "bonds_to_the_centre": [{"donor": "alcohol O of C₄H₃O₆", "B3LYP-D4_lengths_Å": [2.244], "ωB97M-V_bond_orders": [0.52]}, {"donor": "carboxyl O of C₄H₃O₆", "B3LYP-D4_lengths_Å": [2.477], "ωB97M-V_bond_orders": [0.28]}, {"donor": "alcohol OH of C₄H₃O₆", "B3LYP-D4_lengths_Å": [2.602], "ωB97M-V_bond_orders": [0.21]}, {"donor": "H₂O", "B3LYP-D4_lengths_Å": [2.683], "ωB97M-V_bond_orders": [0.18]}], "ωB97M-V_charges_e": {"Pb": 1.28, "C₄H₃O₆": -2.31, "H₂O": 0.03}, "the_ligands'_movable_protons_are_on": {"alcohol O, bound to the centre": 1}, "most_positive_proton": {"on": "O", "ωB97M-V_charge_e": 0.412, "B3LYP-D4_bond_length_Å": 0.97}, "ωB97M-V_levels_eV": {"highest filled": -9.057, "lowest empty": 0.613}, "ωB97M-V_dipole_D": 22.53, "ωB97M-V_SMD_solvation_energy_kJ_per_mol": -377.9, "CCSD_T1_diagnostic": 0.0177, "B3LYP-D4_zero_point_energy_kJ_per_mol": 271.9, "symmetry_number": 1, "searched": {"relaxations by the learned potential": 264, "constitutions ranked by DFT": 32, "forms that DFT began to relax": 9}, "other_forms": [{"form": "[Pb(C₄H₃O₆)]⁻", "spin": "singlet", "shape": "trigonal pyramidal", "donors": {"carboxyl O of C₄H₃O₆": 2, "alcohol O of C₄H₃O₆": 1}, "the_ligands'_movable_protons_are_on": {"alcohol O": 1}, "free_energy_above_it_with_no_outer_waters_kJ_per_mol": {"ωB97M-V": -13.9, "PBE0-D3(BJ)": -13.4, "r²SCAN-D4": -10.1, "LC-ωPBE-D3(BJ)": -17.0}}, {"form": "[Pb(C₄H₄O₆)(OH)]⁻", "spin": "singlet", "shape": "trigonal pyramidal", "donors": {"carboxyl O of C₄H₄O₆": 2, "OH": 1}, "the_ligands'_movable_protons_are_on": {"alcohol O": 2}, "free_energy_above_it_with_no_outer_waters_kJ_per_mol": {"ωB97M-V": 14.1, "PBE0-D3(BJ)": 13.6, "r²SCAN-D4": 15.8, "LC-ωPBE-D3(BJ)": 14.5}}], "B3LYP-D4_harmonic_wavenumbers_cm⁻¹": "58 69 97 102 121 146 155 177 196 217 282 300 312 352 433 446 462 530 606 625 662 744 792 833 859 909 916 981 1058 1104 1212 1245 1294 1326 1341 1386 1417 1582 1600 1622 3049 3069 3383 3580 3808", "B3LYP-D4_atoms_Å": "Pb 0.000 0.000 0.000; O 1.654 -1.528 -1.031; C 1.709 -2.634 -0.390; O 2.553 -3.530 -0.594; C 0.667 -2.812 0.744; O -0.519 -2.128 0.485; C 1.315 -2.281 2.048; O 1.576 -0.879 1.875; C 0.388 -2.493 3.262; O -0.024 -1.440 3.839; O 0.125 -3.669 3.591; H 0.496 -3.894 0.874; H 2.265 -2.807 2.237; O -1.425 0.317 2.251; H -0.959 -0.282 2.886; H -1.322 1.209 2.618; H 1.222 -0.455 2.685", "forms_compared_with_outer_waters": {"about": "Each is from its own search, and as DFT left it. Their free energies are by ωB97M-V and the learned potential's vibrations, and are unsure by about 10 kJ/mol. ", "forms": [{"form": "[Pb(C₄H₃O₆)(H₂O)₂]⁻", "spin": "singlet", "shape": "square pyramidal", "donors": {"carboxyl O of C₄H₃O₆": 1, "alcohol O of C₄H₃O₆": 1, "alcohol OH of C₄H₃O₆": 1, "H₂O": 2}, "the_ligands'_movable_protons_are_on": {"alcohol O, bound to the centre": 1}, "free_energy_kJ_per_mol": 0}, {"form": "[Pb(C₄H₃O₆)(H₂O)]⁻", "spin": "singlet", "shape": "seesaw", "donors": {"carboxyl O of C₄H₃O₆": 1, "alcohol O of C₄H₃O₆": 1, "alcohol OH of C₄H₃O₆": 1, "H₂O": 1}, "the_ligands'_movable_protons_are_on": {"alcohol O, bound to the centre": 1}, "free_energy_kJ_per_mol": 3}, {"form": "[Pb(C₄H₃O₆)(H₂O)₂]⁻", "spin": "singlet", "shape": "square pyramidal", "donors": {"carboxyl O of C₄H₃O₆": 2, "alcohol O of C₄H₃O₆": 1, "H₂O": 2}, "the_ligands'_movable_protons_are_on": {"alcohol O": 1}, "free_energy_kJ_per_mol": 4}]}, "its_clusters_with_outer_waters": [{"its_form_in_this_cluster": {"form": "[Pb(C₄H₃O₆)(H₂O)₂]⁻", "spin": "singlet", "shape": "square pyramidal", "donors": {"carboxyl O of C₄H₃O₆": 1, "alcohol O of C₄H₃O₆": 1, "alcohol OH of C₄H₃O₆": 1, "H₂O": 2}, "the_ligands'_movable_protons_are_on": {"alcohol O, bound to the centre": 1}}, "hydrogen_bonds_given_to_the_outer_waters": 4, "hydrogen_bonds_taken_from_them": 10, "ωB97M-V_charge_on_them_e": -0.4, "B3LYP-D4_bonds_to_the_centre_Å": {"alcohol O of C₄H₃O₆": [2.285], "carboxyl O of C₄H₃O₆": [2.556], "alcohol OH of C₄H₃O₆": [2.879], "H₂O": [2.551, 2.646]}, "ωB97M-V_chemical_potential_less_that_with_no_outer_waters_kJ_per_mol": -31.7}], "the_first_cluster's_B3LYP-D4_atoms_Å": "Pb 0.000 0.000 0.000; O 2.316 -0.988 -0.436; C 2.408 -2.176 -0.008; O 3.484 -2.834 0.024; C 1.121 -2.826 0.536; O -0.021 -2.284 -0.047; C 1.107 -2.644 2.070; O 1.058 -1.249 2.368; C -0.108 -3.359 2.686; O -0.948 -2.614 3.279; O -0.171 -4.601 2.566; H 1.197 -3.909 0.337; H 2.019 -3.086 2.504; O -2.367 -0.702 1.846; H -1.880 -1.383 2.362; H -2.674 -0.057 2.500; H 0.304 -1.130 2.979; O 0.028 0.165 -2.546; H 0.869 0.437 -2.986; H -0.643 0.857 -2.733; O -2.461 -0.383 -0.892; H -2.790 -0.672 -0.018; H -2.536 -1.145 -1.526; O 3.334 0.278 2.678; H 3.151 1.078 2.163; H 2.519 -0.268 2.585; O -2.238 1.789 -2.579; H -2.482 1.142 -1.879; H -2.127 2.632 -2.114; O 5.355 -1.184 1.375; H 4.815 -1.794 0.832; H 4.681 -0.646 1.846; O 4.246 0.259 -1.823; H 3.595 -0.167 -1.203; H 4.730 0.915 -1.301; O 3.647 -5.331 1.150; H 3.573 -4.436 0.738; H 4.570 -5.588 1.013; O 2.412 0.604 -3.776; H 3.155 0.644 -3.122; H 2.596 1.275 -4.450; O -2.378 -5.947 3.544; H -1.575 -5.506 3.176; H -2.828 -5.205 3.998; O 4.699 -2.475 -2.467; H 4.358 -2.710 -1.576; H 4.803 -1.505 -2.397; O 2.244 -2.239 -3.866; H 3.088 -2.415 -3.391; H 2.235 -1.264 -3.958; O -0.023 -3.228 -2.525; H -0.002 -2.851 -1.597; H 0.755 -2.839 -2.984; O -3.191 -3.429 4.593; H -3.011 -3.330 5.540; H -2.357 -3.137 4.143; O -2.549 -2.319 -2.790; H -1.608 -2.644 -2.826; H -2.697 -1.872 -3.637"}], "run_times": ["a search by a learned potential (OrbMol-v2, with a cheap continuum), with single points by B3LYP-D4 in C-PCM water in PySCF (30 atoms): 995 s on 16 vCPUs (AMD EPYC).", "relaxation of the likeliest forms by B3LYP-D4 in C-PCM water, in PySCF, 3 runs (26 to 33 atoms): 739 to 1,649 s each on 16 vCPUs (AMD EPYC, Intel Xeon).", "a search by a learned potential (OrbMol-v2, with a cheap continuum), with single points and forces by B3LYP-D4 in C-PCM water in PySCF, 2 runs (32 to 33 atoms): 832 to 1,206 s each on 16 vCPUs (AMD EPYC, Intel Xeon).", "a search by a learned potential (OrbMol-v2, with a cheap continuum), with single points by B3LYP-D4 in C-PCM water in PySCF (3 atoms): 18 s on 8 vCPUs (AMD EPYC).", "relaxation of the likeliest forms by B3LYP-D4 in C-PCM water, in PySCF (3 atoms): 17 s on 4 vCPUs (AMD EPYC).", "vibrations by B3LYP-D4 in C-PCM water, in PySCF (3 atoms): 5 s on 4 vCPUs (AMD EPYC).", "def2-TZVPD single points in PySCF, in four functionals in SMD water, and in ωB97M-V also in C-PCM and a vacuum, 7 runs (3 to 21 atoms): 11 to 922 s each on 4 vCPUs (AMD EPYC).", "def2-TZVPD single points in PySCF, in four functionals in SMD water, and in ωB97M-V also in C-PCM and a vacuum, 4 runs (23 to 30 atoms): 533 to 1,069 s each on 8 vCPUs (AMD EPYC, Intel Xeon).", "vibrations by B3LYP-D4 in C-PCM water, in PySCF, 6 runs (14 to 24 atoms): 193 to 938 s each on 16 vCPUs (AMD EPYC).", "a search for forms with more bound waters by a learned potential (OrbMol-v2, with a cheap continuum), with single points by B3LYP-D4 in C-PCM water in PySCF, 2 runs (23 to 30 atoms): 144 to 212 s each on 8 vCPUs (AMD EPYC, Intel Xeon).", "a search of outer waters by a learned potential (OrbMol-v2, with a cheap continuum), 6 runs (50 to 66 atoms): 809 to 1,904 s each on 32 vCPUs (AMD EPYC, Intel Xeon).", "relaxation with outer waters by B3LYP-D4 in C-PCM water, in PySCF, 3 runs (50 to 54 atoms): 1,049 to 1,504 s each on 16 vCPUs (AMD EPYC, Intel Xeon).", "def2-TZVPD single points in PySCF, in three functionals in SMD water, 6 runs (50 to 66 atoms): 778 to 1,495 s each on 32 vCPUs (AMD EPYC, Intel Xeon).", "relaxation with outer waters by B3LYP-D4 in C-PCM water, in PySCF, 3 runs (59 to 66 atoms): 917 to 1,234 s each on 32 vCPUs (AMD EPYC, Intel Xeon).", "vibrations with outer waters by B3LYP-D4 in C-PCM water, in PySCF, 5 runs (54 to 59 atoms): 2,145 to 3,493 s each on 32 vCPUs (AMD EPYC, Intel Xeon)."]}